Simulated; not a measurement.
{"series": "Ir(CH3C(O)CHC(CH2)O)(acac)* → Ir(acac)* + CH3C(O)CHC(CH2)O* (acac is acetylacetonate, C5H7O2), on the clean faces of conductors", "what_changes": "the face", "about": "These values are gathered from the members' own records, and the series may have further members that aren't given here. A pair of members is compared in the methods that have both. The methods disagree on it if two put it in opposite orders, each by more than any stated margin, and it's otherwise too close to tell if one is within that margin. Signs are counted likewise. A percentage is null where the mean size is within the margin. Agreement between methods doesn't show that they're right.", "quantities": [{"quantity": "the reaction's energy, in eV", "methods_and_checks": ["Plane-wave PAW DFT. rev-vdW-DF2 made the structures and vibrations, from starts that learned potentials proposed, and r²SCAN+rVV10, optB88-vdW and RPBE are single points on those structures. optB88-vdW is close kin to rev-vdW-DF2, so their agreement shows little, and RPBE has no dispersion, so it binds large fragments too weakly. A star marks what is adsorbed. Each fragment is alone in its cell on a clean face, where a film that grows is crowded and rough. Energies are electronic, with no zero-point energy unless they say so. Against 9 binding energies of H, O and small molecules on Ru, Rh and Ir, derived from measurements, the mean absolute error was 0.33 eV (29% of the mean size) in rev-vdW-DF2, 0.49 (43%) in r²SCAN+rVV10, 0.33 (29%) in optB88-vdW and 0.29 (25%) in RPBE. In rev-vdW-DF2, all of them were too strong. RPBE's error is mostly that of NH₃ and two alkanes, which it binds too weakly or not at all. In rev-vdW-DF2, 7 differences between them of over 0.2 eV (0.61 on average) were 25% off, and 100% had the right sign. So rev-vdW-DF2 missed our pass mark (0.2 eV and 25%, with differences under 50% off and 85% right in sign). Trends between faces are barely tested. No measured case had a halogen, a precursor or a large ligand, or was on Mo or a compound. In all 26 whole reactions that were checked against tabulated enthalpies (of metal halides, carbonyls and RuO₄), all four methods put the way from the gaseous precursor to the film too far uphill, by a mean 1.6 to 1.9 eV a molecule (47% to 57% of the mean size). Their spread doesn't show this error, and how it's shared among the steps is unknown."], "members": [{"member": "Ir(100)", "rev-vdW-DF2": -0.29, "r²SCAN+rVV10": -0.32, "optB88-vdW": -0.23, "RPBE": -0.1}, {"member": "IrAl(110)", "rev-vdW-DF2": -0.12, "r²SCAN+rVV10": -0.17, "optB88-vdW": -0.1, "RPBE": 0.27}, {"member": "IrSi(011)", "rev-vdW-DF2": -0.71, "r²SCAN+rVV10": -0.78, "optB88-vdW": -0.6, "RPBE": -0.72}], "agreement": {"margin": 0.05, "all methods but RPBE": {"on_each_member's_sign": {"agree": 3, "disagree": 0}, "on_each_pair's_order": {"agree": 3, "disagree": 0}}, "all methods": {"on_each_member's_sign": {"agree": 2, "disagree": 1}, "on_each_pair's_order": {"agree": 3, "disagree": 0}}, "r²SCAN+rVV10 against rev-vdW-DF2": {"on_each_member's_sign": {"agree": 3, "disagree": 0}, "on_each_pair's_order": {"agree": 3, "disagree": 0}, "mean_difference": -0.05, "mean_absolute_difference_as_percent_of_the_mean_size": 13.4, "mean_absolute_difference_in_changes_between_members_as_percent_of_their_mean_size": 6.8}, "optB88-vdW against rev-vdW-DF2": {"on_each_member's_sign": {"agree": 3, "disagree": 0}, "on_each_pair's_order": {"agree": 3, "disagree": 0}, "mean_difference": 0.0633, "mean_absolute_difference_as_percent_of_the_mean_size": 17.0, "mean_absolute_difference_in_changes_between_members_as_percent_of_their_mean_size": 15.3}, "RPBE against rev-vdW-DF2": {"on_each_member's_sign": {"agree": 2, "disagree": 1}, "on_each_pair's_order": {"agree": 3, "disagree": 0}, "mean_difference": 0.19, "mean_absolute_difference_as_percent_of_the_mean_size": 52.7, "mean_absolute_difference_in_changes_between_members_as_percent_of_their_mean_size": 67.8}}}, {"quantity": "the barrier, as the rise from the reactants to the highest of them, the top and the products, in eV", "methods_and_checks": ["Plane-wave PAW DFT. rev-vdW-DF2 made the structures and vibrations, from starts that learned potentials proposed, and r²SCAN+rVV10, optB88-vdW and RPBE are single points on those structures. optB88-vdW is close kin to rev-vdW-DF2, so their agreement shows little, and RPBE has no dispersion, so it binds large fragments too weakly. A star marks what is adsorbed. Each fragment is alone in its cell on a clean face, where a film that grows is crowded and rough. Energies are electronic, with no zero-point energy unless they say so. Against 15 barriers of small molecules on Ru, Rh, Ir and NiAl, derived from measurements (three are those of functionals that match molecular beams, one of them RPBE), the mean absolute error was 0.41 eV (46% of the mean size) in rev-vdW-DF2, 0.50 (55%) in r²SCAN+rVV10, 0.35 (39%) in optB88-vdW and 0.16 (18%) in RPBE. On average rev-vdW-DF2 put the 7 from the gas 0.56 eV (77%) too low, the 5 splittings on the surface 0.29 eV (31%) too low and the 3 recombinations 0.28 eV (22%) too high. In rev-vdW-DF2, 29 differences between them of over 0.2 eV (0.87 on average) were 58% off, and 86% had the right sign. So rev-vdW-DF2 missed our pass mark (0.2 eV and 25%, with differences under 50% off and 85% right in sign). RPBE met it. Trends between faces are barely tested. No measured case had a halogen, a precursor or a large ligand, or was on Mo or a silicide. In all 26 whole reactions that were checked against tabulated enthalpies (of metal halides, carbonyls and RuO₄), all four methods put the way from the gaseous precursor to the film too far uphill, by a mean 1.6 to 1.9 eV a molecule (47% to 57% of the mean size). Their spread doesn't show this error, and how it's shared among the steps is unknown."], "members": [{"member": "Ir(100)", "rev-vdW-DF2": 1.19, "r²SCAN+rVV10": 1.34, "optB88-vdW": 1.08, "RPBE": 0.57}, {"member": "IrAl(110)", "rev-vdW-DF2": 0.67, "r²SCAN+rVV10": 0.77, "optB88-vdW": 0.63, "RPBE": 0.44}, {"member": "IrSi(011)", "rev-vdW-DF2": 0.98, "r²SCAN+rVV10": 1.2, "optB88-vdW": 0.79, "RPBE": 0.52}], "agreement": {"margin": 0.05, "all methods but RPBE": {"on_each_member's_sign": {"agree": 3, "disagree": 0}, "on_each_pair's_order": {"agree": 3, "disagree": 0}}, "all methods": {"on_each_member's_sign": {"agree": 3, "disagree": 0}, "on_each_pair's_order": {"agree": 2, "disagree": 0, "too_close_to_tell": 1}}, "r²SCAN+rVV10 against rev-vdW-DF2": {"on_each_member's_sign": {"agree": 3, "disagree": 0}, "on_each_pair's_order": {"agree": 3, "disagree": 0}, "mean_difference": 0.157, "mean_absolute_difference_as_percent_of_the_mean_size": 16.5, "mean_absolute_difference_in_changes_between_members_as_percent_of_their_mean_size": 23.1}, "optB88-vdW against rev-vdW-DF2": {"on_each_member's_sign": {"agree": 3, "disagree": 0}, "on_each_pair's_order": {"agree": 3, "disagree": 0}, "mean_difference": -0.113, "mean_absolute_difference_as_percent_of_the_mean_size": 12.0, "mean_absolute_difference_in_changes_between_members_as_percent_of_their_mean_size": 28.8}, "RPBE against rev-vdW-DF2": {"on_each_member's_sign": {"agree": 3, "disagree": 0}, "on_each_pair's_order": {"agree": 2, "disagree": 0, "too_close_to_tell": 1}, "mean_difference": -0.437, "mean_absolute_difference_as_percent_of_the_mean_size": 46.1, "mean_absolute_difference_in_changes_between_members_as_percent_of_their_mean_size": 75.0}}}]}